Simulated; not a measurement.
{"formula": "Ba3V2O8", "space_group": "R-3m", "property": "point defect", "of": {"defect": "O vacancy", "site": ["O", "6c", 0, 0, 0.3276]}, "method": {"name": "r²SCAN supercell at one k-point, searched from several starting structures in PBEsol, corrected for its size, and set against HSE06's band edges", "program": "VASP 6.6.1, with our DFT code for the band edges and the permittivity, and pydefect 0.10.1 for the correction", "known_error": "Seven anion vacancies' levels were 0.6 eV from measured ones on average; formation energies were 0.5 eV off for Schottky and Frenkel pairs, nearly all in halides, and a like calculation of neutral oxygen vacancies was 0.8 eV off."}, "notes": ["Only the nearest neighbours are listed, so longer bonds may be left out. In such a compound of V, HSE06's gap may be too wide as well as too narrow, and the levels' depths err with it. The edges' error also passes into the formation energies of charged states, and of those with a shallow or localised carrier.", "The remaining notes are on the crystal's structure and ground state.", "In our tests on thirteen oxides of pentavalent V, the gap in r²SCAN was from 13% narrower than the measured one to 30% wider, and more often wider."], "caution": "Some of these results are doubtful; see the notes after them.", "values": {"host_band_gap_eV": 5.38, "stable_charges": [2, 1, 0], "further_charges_may_be_stable": true, "transition_levels": [{"charges": "+2/+1", "above_valence_band_eV": 3.31, "below_conduction_band_eV": 2.08}, {"charges": "+1/0", "above_valence_band_eV": 3.75, "below_conduction_band_eV": 1.64}], "formation_energy_with_fermi_level_at_valence_band_top_eV": {"+2": -6.25, "+1": -2.95, "0": 0.8}, "formation_energy_with_fermi_level_in_mid_gap_eV": -0.87, "growth_for_these_energies": {"favours_the_defect": "most", "chemical_potentials_from_elements_at_0_K_eV": {"O": -4.73}, "in_equilibrium_with": ["solid Ba₂VO₄ from the Materials Project", "solid Ba₈V₇O₂₂ from the Materials Project"]}, "opposite_growth": {"chemical_potentials_from_elements_at_0_K_eV": {"O": -1.1}, "in_equilibrium_with": ["O₂ gas at 1000 K and 1 bar"], "adds_to_formation_energy_eV": 3.63}, "unpaired_electrons": {"+2": 0, "+1": 1, "0": 0}, "capture_of_a_carrier": {"charge_before": 1, "captures": "hole", "zero_phonon_line_eV": 3.31, "relaxation_energy_eV": 2.56, "mean_phonon_energy_meV": null, "huang_rhys_factor": null, "classical_barrier_to_nonradiative_capture_eV": null, "emission_peak_if_radiative_eV": null, "emission_width_at_300_K_eV": null}}, "structure": {"cell": {"a": 5.79, "c": 21.344}, "sites": [["Ba", "3a", 0, 0, 0], ["Ba", "6c", 0, 0, 0.2051], ["V", "6c", 0, 0, 0.4072], ["O", "6c", 0, 0, 0.3276], ["O", "18h", 0.161, 0.839, 0.5657]], "relaxed_in": "r²SCAN", "starting_structure": "a measured one from the Crystallography Open Database"}, "ground_state": {"method": "r²SCAN", "program": "our DFT code", "energy_above_hull_meV_per_atom": 0, "magnetic_order": "none"}, "notes_on_the_results": {"notes": ["Charges from +2 to 0 were calculated, in a supercell of 52 atoms whose images lie 9.8 Å apart. There, at one mean-value k-point, away from Γ, VASP relaxed seven defect structures with PBEsol, and then, with r²SCAN, the best at each charge that the defect held. A relaxation stops, often at its first step in the second functional, once it is predicted to gain under 4 meV more in the first or 8 meV in the second, and that gain is counted. One that runs out of steps may have up to 50 meV left. The size correction (after Kumagai and Oba) uses a static permittivity of 10 to 24 by axis. Of two sites it is on the one that is lowest at a charge of +2, by 0.38 eV in PBEsol. Its other charges were started only there, and on another site its levels may differ.", "Aligned by the mean electrostatic potential, HSE06's valence-band top lies 0.71 eV below r²SCAN's, and its conduction-band bottom 0.54 eV above r²SCAN's, whose gap is 4.14 eV with the supercell's settings. Unless it is said below, a deep level stays put while those edges move, so its depth changes by that edge's shift.", "At a charge of +2, one O atom nearby moves 1.7 Å, to lie between two empty sites, and then has 2 V at 1.85 Å, while 2 other O atoms move 1.1 to 1.2 Å towards the site. At a charge of +1, with one unpaired electron and 81% of the atoms' spin on one V, its nearest V (at first 1.70 Å away) moves about 0.05 Å outwards. At a charge of 0, its nearest V (at first 1.70 Å away) moves about 0.1 Å outwards.", "At a charge of +1 the defect can capture a hole from the valence-band top, which frees 3.31 eV. The atoms then rearrange, by 11.6 amu^½ Å in mass-weighted distance, and give 2.56 eV to phonons, so the emission peaks at 0.75 eV. Of that relaxation, 0.40 eV is the correction for the cell's size, mostly for the ions' polarisation beyond it. The motion and its forces are only those within the cell. An atom moves by 1.5 Å or more, so that distance is too long if a like site lies nearer. By the forces that set off that motion, the phonons' mean energy is 26 meV, and so the Huang–Rhys factor is 97. That makes the band 0.61 eV wide at half its height in the cold, and 0.89 eV at 300 K. The two states' parabolas cross 0.05 eV up, which is the classical barrier to capture without light. Any error in HSE06's gap passes into these energies. One pair of parabolas doesn't describe so long a move, so the phonons' energy, the Huang–Rhys factor and the barrier can't be trusted. By these energies so much of what the capture frees goes to phonons that it would hardly give light, so its peak and width are only for information. The hole is taken from its band's edge, though by this method it first traps itself in this crystal, by 0.68 eV, which would lower the zero-phonon line by as much. In our tests in GaN, this method's emission peaks were 0.15 to 0.9 eV too low.", "No run was made at a negative charge, since the search stops where PBEsol shows no level of the defect's own for more electrons, so such a state isn't ruled out.", "O₂ is taken as no richer than at 1000 K and 1 bar, and all else is at 0 K. With the Fermi level less than 3.13 eV above the valence-band top its energy is below zero, so it would form until it had pushed the Fermi level back."]}, "run_times": {"this_property": ["Our DFT code, r²SCAN single point (13 atoms, 4×4×4 k-mesh): 16 s on 4 vCPUs (Intel Xeon Platinum 8488C).", "Our DFT code, HSE06 single point with band energies (13 atoms, 25 k-points, bands at 3 k-points): 24 s on 16 vCPUs (AMD EPYC).", "Our DFT code, r²SCAN single point with band energies (13 atoms, 108 k-points, bands at 4 k-points): 6 s on 4 vCPUs (AMD EPYC).", "Our DFT code, r²SCAN DFPT Γ-point phonons, permittivity and Born charges with their ground state (13 atoms, 4×4×4 k-mesh, 4×4×4 k-mesh for the density and further k-points of its own for the field's response): 41 s on 4 vCPUs (AMD EPYC 9R45).", "pydefect, finite-size charge corrections, 9 runs: 2 s each on 4 vCPUs (Intel Xeon), summing to 18 s.", "Its runs, timed or not, include those on the perfect crystal, and any on an element, but not those behind its hull of competing phases."]}}